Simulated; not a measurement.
{"formula": "Ba2AtBrF2", "space_group": "P4mm", "property": "effective masses", "method": {"name": "r²SCAN+rVV10 without spin–orbit coupling or phonons, as the bare bands' conductivity masses, averaged over each edge's carriers at 300 K", "program": "The DFT code and BoltzTraP2 26.3.1", "known_error": "Without spin–orbit coupling, masses in compounds of Tl, Pb, Bi, Po or At can be far off, and in our tests on two lead chalcogenides were about four times the measured ones or more."}, "notes": ["A carrier's mass is the harmonic mean over directions.", "The distance to the next band is the least at one k-point, among the states within 0.1 eV of the edge.", "Spin–orbit coupling on its heavy atoms can change the masses markedly.", "Spin–orbit coupling splits a degenerate valence top, and can make the holes' density-of-states mass lighter.", "Values are capped at 50 mₑ. A heavier mass is only rough, and the interpolation's noise can make it far too light.", "The remaining notes are on the crystal's structure and ground state.", "Nearly all the compounds of At from which the hull is built are copies of like elements' compounds, so a missing competing phase is likelier than usual.", "Spin–orbit coupling, left out unless a result names it, is strong in At. In our r²SCAN tests it raised four astatides' formation energies by 0.2 eV per At atom, lowered KAtF₄'s by as much, and narrowed the astatides' gaps by up to 0.9 eV.", "The gap of a halide in r²SCAN+rVV10 is typically 25 to 35% too narrow, by our tests.", "With spin–orbit coupling a gap in r²SCAN+rVV10 is usually too narrow, so it needn't be nearer the real one than the gap without."], "values": {"electron_mass_mₑ": 0.51, "electron_masses_by_direction_mₑ": {"in the ab plane": 0.4, "along c": 1.1}, "electron_density_of_states_mass_mₑ": 0.55, "effective_density_of_conduction_states_at_300_K_per_cm3": 1e+19, "conduction_bottom_at": "Γ", "distance_to_the_next_conduction_band_eV": 0.35, "hole_mass_mₑ": 1.6, "hole_masses_by_direction_mₑ": {"in the ab plane": 1.1, "along c": "over 50"}, "hole_density_of_states_mass_mₑ": 4.8, "effective_density_of_valence_states_at_300_K_per_cm3": 2.6e+20, "valence_top_at": "Γ", "distance_to_the_next_valence_band_eV": 0.0}, "structure": {"cell": {"a": 4.547, "c": 8.163}, "sites": [["Ba", "1a", 0, 0, 0], ["Ba", "1b", 0.5, 0.5, 0.3389], ["At", "1a", 0, 0, 0.5476], ["Br", "1b", 0.5, 0.5, 0.8663], ["F", "2c", 0.5, 0, 0.1777]], "relaxed_in": "r²SCAN+rVV10", "starting_structure": "a guess, made by putting other elements into another crystal's structure, with its cell estimated from like compounds, by learned potentials and a fit to DFT's volumes"}, "ground_state": {"method": "r²SCAN+rVV10", "program": "dft", "energy_above_hull_meV_per_atom": 14, "magnetic_order": "none"}, "notes_on_the_results": {"notes": ["Holes, whose edge lies at Γ: 1.11 mₑ in the ab plane and 63 along c, with a harmonic mean of 1.65. Their density-of-states mass, with all bands and valleys, is 4.76 mₑ. Two bands meet at the edge, to within 5 meV."]}, "run_times": {"this_property": ["r²SCAN+rVV10 single point with band energies, 4 runs (6 atoms, 75 k-points): from 12 s (bands at 1 k-point) to 31 s (bands at 120 k-points) on 4 vCPUs (Intel Xeon), summing to 92 s.", "r²SCAN+rVV10 single point with band energies, 3 runs (6 atoms, 75 k-points): from 16 s (bands at 246 k-points) to 20 s (bands at 320 k-points) on 16 vCPUs (Intel Xeon), summing to 55 s.", "BoltzTraP2, band interpolation and Boltzmann transport (6 atoms, 5 bands, 493 irreducible k-points): 15 s on 4 vCPUs (Intel Xeon).", "Together these used 22 vCPU-minutes."]}}